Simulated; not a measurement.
{"formula": "Fr2O2", "space_group": "Immm", "property": "refractive index and optical absorption", "method": {"name": "r²SCAN+rVV10 by independent particles, moved to HSE06's gap, without excitons, local fields, phonons or spin–orbit coupling", "program": "dft", "known_error": "In our tests on 54 crystals with direct gaps over 1.2 eV, it missed the refractive index measured below the gap by 3% on average, while Abbe numbers were about a quarter too high, and absorption near the edge was often only half the measured."}, "notes": ["The onsets share the error of HSE06's gap. In our tests on 150 semiconductors to which it gave 1 to 4 eV, HSE06 missed the measured gap by 0.3 eV on average, and was up to about 1 eV too narrow in ionic ones.", "The remaining notes are on the crystal's structure and ground state.", "Nearly all the compounds of Fr from which the hull is built are copies of like elements' compounds, so a missing competing phase is likelier than usual.", "The gap in r²SCAN+rVV10 is typically 20 to 30% too narrow, by our tests."], "values": {"refractive_index_at_long_wavelengths": 1.81, "electronic_permittivity": 3.28, "refractive_index_at_589_nm": 1.85, "refractive_index_at_589_nm_by_polarisation": {"along a": 1.83, "along b": 1.9, "along c": 1.83}, "birefringence_at_long_wavelengths": 0.069, "birefringence_at_589_nm": 0.07, "abbe_number": null, "onset_of_direct_absorption_at_1_per_μm_eV": 3.38, "onset_above_band_gap_eV": 0.84, "onset_of_direct_absorption_at_10_per_μm_eV": 4.49, "direct_absorption_at_589_nm_per_μm": 0, "efficiency_of_an_ideal_solar_cell_0.5_μm_thick_by_direct_absorption_percent": 4.2}, "structure": {"cell": {"a": 4.308, "b": 6.609, "c": 7.72}, "sites": [["Fr", "4i", 0, 0, 0.2516], ["O", "4g", 0, 0.3864, 0]], "relaxed_in": "r²SCAN+rVV10", "starting_structure": "a guess, made by putting other elements into another crystal's structure, with its cell estimated from like compounds, by learned potentials and a fit to DFT's volumes"}, "ground_state": {"method": "r²SCAN+rVV10", "program": "dft", "energy_above_hull_meV_per_atom": 0, "magnetic_order": "none"}, "notes_on_the_results": {"notes": ["Every transition is moved up by 1.01 eV, which makes the least direct gap 2.54 eV, as in HSE06. That is also its band gap.", "The transition across r²SCAN+rVV10's least direct gap, at Γ, is forbidden or nearly so: its Kane energy 2|p|²/m is under 0.01 eV. No transition at that point up to 3.0 eV higher has a mean Kane energy of 1 eV.", "Direct absorption that is under 1 per μm, but can still matter in a thick piece, begins at the least direct gap of 2.54 eV.", "Some polarisation reaches 1 per μm at 2.78 eV, and at 3.51 eV all of them do, a spread of 0.73 eV. By axis, it is first reached at 3.47 eV along a, 3.51 eV along b and 2.78 eV along c.", "Up to 10 eV, the mean ε₂, smoothed by 0.1 eV, has peaks of 1.3 at 4.7 eV, 0.97 at 5.5 eV, 3.0 at 7.4 eV and 2.0 at 9.0 eV.", "The mean index rises by 0.0411 from 656 to 486 nm, for an Abbe number of 20.7, which doesn't count, since the crystal absorbs at or near those wavelengths.", "Sunlight (AM1.5G) offers 5.7 mA/cm² above the band gap of 2.54 eV, of which a film 500 nm thick on a mirror, with no reflection at its front, absorbs 2.1. With only the radiative loss of a perfect absorber with that gap, a film's efficiency would be 4.2%."]}, "run_times": {"this_property": ["HSE06 single point with band energies (4 atoms, 108 k-points, bands at 3 k-points): 11 s on 16 vCPUs (Intel Xeon).", "r²SCAN+rVV10 single point with independent-particle optics, 2 runs (4 atoms, 192 k-points): 18 s (1 k-point for the optics, 9 empty bands) and 1.8 min (21 empty bands, k·p interpolation between the k-points) on 4 vCPUs (Intel Xeon).", "Together these used 11 vCPU-minutes."]}}